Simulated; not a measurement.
{"formula": "C15H8N2OS", "space_group": "P2_1", "property": "effective masses", "method": {"name": "r²SCAN+rVV10 without spin–orbit coupling or phonons, as the bare bands' conductivity masses, averaged over each edge's carriers at 300 K", "program": "The DFT code and BoltzTraP2 26.3.1", "known_error": "We have no test on crystals of molecules or on bands as narrow as its electrons', whose masses depend strongly on the functional, and whose real carriers often hop as small polarons."}, "notes": ["A carrier's mass is the harmonic mean over directions.", "The distance to the next band is the least at one k-point, among the states within 0.1 eV of the edge.", "Values are capped at 50 mₑ. A heavier mass is only rough, and the interpolation's noise can make it far too light.", "Coordinates of k are in the reciprocal axes of the conventional cell."], "caution": "The crystal's structure or ground state is in some doubt; see the notes after the results.", "values": {"electron_mass_mₑ": 10, "electron_masses_by_direction_mₑ": {"along b": 3.9, "along c": 32, "normal to the bc plane": "over 50"}, "electron_density_of_states_mass_mₑ": 10, "effective_density_of_conduction_states_at_300_K_per_cm3": 8.4e+20, "conduction_bottom_at": "zone-boundary point k = (0, 0.5, 0.5)", "distance_to_the_next_conduction_band_eV": 0.0, "hole_mass_mₑ": 2.7, "hole_masses_by_direction_mₑ": {"along b": 1.0, "along a": 7.7, "normal to the ab plane": "over 50"}, "hole_density_of_states_mass_mₑ": 3.2, "effective_density_of_valence_states_at_300_K_per_cm3": 1.5e+20, "valence_top_at": "zone-boundary point k = (0, 0, 0.5)", "distance_to_the_next_valence_band_eV": 0.1}, "structure": {"cell": {"a": 11.718, "b": 3.727, "c": 13.977, "beta": 106.89}, "sites": [["C", "2a", 0.0986, 0, 0.3494], ["C", "2a", 0.1075, 0.0498, 0.4491], ["C", "2a", 0.14, 0.6111, 0.0411], ["C", "2a", 0.1435, 0.688, 0.8689], ["C", "2a", 0.1886, 0.1195, 0.3091], ["C", "2a", 0.2008, 0.5788, 0.9669], ["C", "2a", 0.2031, 0.6634, 0.7969], ["C", "2a", 0.2094, 0.2192, 0.5104], ["C", "2a", 0.2902, 0.2866, 0.3679], ["C", "2a", 0.3008, 0.3319, 0.4691], ["C", "2a", 0.3178, 0.4459, 0.9934], ["C", "2a", 0.3204, 0.5382, 0.8231], ["C", "2a", 0.3354, 0.4366, 0.6465], ["C", "2a", 0.3771, 0.4312, 0.9212], ["C", "2a", 0.3921, 0.5389, 0.7513], ["H", "2a", 0.022, 0.8612, 0.3013], ["H", "2a", 0.0389, 0.9565, 0.4809], ["H", "2a", 0.0537, 0.7942, 0.851], ["H", "2a", 0.1605, 0.7529, 0.7212], ["H", "2a", 0.1782, 0.0763, 0.2306], ["H", "2a", 0.3588, 0.3778, 0.3358], ["H", "2a", 0.3612, 0.3598, 0.0695], ["H", "2a", 0.4682, 0.3352, 0.9396], ["O", "2a", 0.4979, 0.6228, 0.7781], ["N", "2a", 0.091, 0.6425, 0.1015], ["N", "2a", 0.2312, 0.2855, 0.6105], ["S", "2a", 0.4171, 0.5106, 0.562]], "relaxed_in": "r²SCAN+rVV10", "starting_structure": "a measured one from the Crystallography Open Database"}, "ground_state": {"method": "r²SCAN+rVV10", "program": "dft", "energy_above_hull_meV_per_atom": 273, "magnetic_order": "none"}, "notes_on_the_results": {"notes": ["Electrons, whose edge lies at the zone-boundary point k = (0, 0.5, 0.5): 3.86 mₑ along b, 32.1 along c and 680 normal to the bc plane, with a harmonic mean of 10.3. Their density-of-states mass, with all bands and valleys, is 10.4 mₑ. Two bands meet at the edge, to within 5 meV.", "Holes, whose edge lies at the zone-boundary point k = (0, 0, 0.5): 1.00 mₑ along b, 7.71 along a and 490 normal to the ab plane, with a harmonic mean of 2.66. Their density-of-states mass, with all bands and valleys, is 3.25 mₑ. At the edge's own wavevector, the next band lies 0.17 eV lower. Among the states within 0.1 eV of the edge, that vertical distance falls to about 0.10 eV.", "The remaining notes are on the crystal's structure and ground state.", "In our tests on crystals of molecules, so narrow a gap in r²SCAN+rVV10 was typically 25 to 40% narrower than HSE06's, which may itself be too narrow."]}, "run_times": {"this_property": ["r²SCAN+rVV10 single point with band energies, 6 runs (54 atoms, 18 k-points): from 11 s (bands at 1 k-point) to 3.0 min (bands at 320 k-points) on 16 vCPUs, summing to 6.5 min.", "BoltzTraP2, band interpolation and Boltzmann transport (54 atoms, 4 bands, 348 irreducible k-points): 3 s on 4 vCPUs (AMD EPYC).", "Together these used 1.7 vCPU-hours."]}}